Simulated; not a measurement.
{"material": "amorphous Si₀.₆B₀.₄O₀.₇₂N₀.₇₂ on Ge", "family": "amorphous insulators on silicon, germanium and other cubic channels", "design": {"channel": "Ge", "host": "Si", "guest": "B", "share": 0.4, "nitrogen": 0.5}, "what": "one cell of amorphous Si₀.₆B₀.₄O₀.₇₂N₀.₇₂", "formula": "B22N40O39Si33", "method": "Quenched from the melt with the learned potential PET-MAD, which also gave the vibrations, and relaxed with its cell in r²SCAN (our DFT code). The gap with vibrations is from one snapshot, so its difference from the gap at rest is noisy. A gap is at Γ. It passes over one filled level for every 20 anions, and up to as many empty ones that are spread over fewer than ten atoms. The optical permittivity is from r²SCAN in VASP.", "check_against_measurements": {"summary": "This method failed its check, against internal photoemission from one group on 12 channels and photoemission from seven groups on silicon. Between channels, a change in the insulator's conduction edge over the channel's valence edge was 0.68 eV off (root mean square), where 0.5 was allowed and predicting no change gives 0.70. A change of insulator was 0.69 eV off for electrons, against 0.64, and 0.87 for holes, against 0.92. Without silica, both were about twice as far off as predicting no change. Against internal photoemission, the conduction edges of insulators other than silica lay 0.5 eV too low on silicon, on average, and 0.5 eV too high on germanium. Barriers for holes were 0.7 eV too high on average, and Al₂O₃'s and HfO₂'s on silicon 0.9 to 2.3 eV too high. Nine of the alloy channels weren't compared, SiGe among them. The channel's gap, which the barrier for electrons subtracts, is unchecked, as are the density, the permittivity and the bonds.", "properties": {}}, "caveats": ["By our own rule, a cell is partly crystallised if its cations' strongest Bragg peak is over half a perfect crystal's. Glassy ones have 0.15 to 0.4 of it, and some lie between.", "The hybrid's gaps of these glasses can miss those of real films by about 2 eV either way. Silica's is 9.9 eV against a measured 8.9 (Afanas'ev and Stesmans, 2000)."], "quench_ps": 13.8, "partly_crystallised": false, "density_g_cm3": 2.421, "optical_permittivity_zz": 2.901, "gap_ev": {"r2scan": 4.327, "hse06": 5.239, "dielectric_dependent_pbe0": 6.705, "dielectric_dependent_pbe0_with_vibrations": 6.763}, "cations": {"B": {"anions_around": 2.818, "median_bond_angstrom": 1.424}, "Si": {"anions_around": 4.0, "median_bond_angstrom": 1.692}}, "largest_force_left_ev_angstrom": 0.051, "structure_from_learned_potential": {"lattice_angstrom": [[11.737, 0.0, 0.0], [0.0, 11.737, 0.0], [0.0, 0.0, 11.737]], "sites_fractional": [["Si", 0.5909, 0.2315, 0.759], ["N", 0.4459, 0.2238, 0.7064], ["O", 0.8398, 0.3046, 0.2818], ["Si", 0.0898, 0.6605, 0.9967], ["B", 0.0083, 0.1632, 0.6313], ["O", 0.4212, 0.6707, 0.3888], ["O", 0.3305, 0.2843, 0.5062], ["N", 0.6692, 0.9127, 0.3602], ["O", 0.8208, 0.8418, 0.9173], ["N", 0.6955, 0.8427, 0.7211], ["Si", 0.371, 0.5697, 0.3095], ["N", 0.4472, 0.8695, 0.4323], ["Si", 0.6949, 0.1007, 0.568], ["B", 0.0526, 0.349, 0.4973], ["B", 0.7661, 0.9376, 0.6856], ["N", 0.6866, 0.1633, 0.6919], ["Si", 0.943, 0.7479, 0.4161], ["Si", 0.336, 0.068, 0.0311], ["Si", 0.7307, 0.9659, 0.2392], ["N", 0.6406, 0.7022, 0.9041], ["Si", 0.6131, 0.7417, 0.6481], ["Si", 0.8031, 0.1869, 0.3466], ["O", 0.0214, 0.1961, 0.7409], ["N", 0.4392, 0.6078, 0.9492], ["Si", 0.3297, 0.1026, 0.3069], ["Si", 0.3061, 0.8857, 0.4668], ["N", 0.7554, 0.5086, 0.8435], ["Si", 0.5083, 0.2471, 0.0058], ["Si", 0.4297, 0.3629, 0.7371], ["N", 0.2948, 0.8285, 0.6071], ["B", 0.2383, 0.9032, 0.8888], ["N", 0.2294, 0.6123, 0.2634], ["N", 0.4411, 0.519, 0.1926], ["N", 0.8092, 0.7001, 0.3697], ["N", 0.7766, 0.435, 0.4306], ["Si", 0.5424, 0.9816, 0.4054], ["N", 0.3895, 0.4601, 0.6308], ["Si", 0.9643, 0.0349, 0.2537], ["O", 0.1448, 0.2909, 0.912], ["N", 0.362, 0.2101, 0.9907], ["N", 0.7323, 0.2091, 0.4715], ["Si", 0.4133, 0.492, 0.0476], ["O", 0.6065, 0.7251, 0.2773], ["O", 0.8896, 0.4977, 0.2685], ["N", 0.568, 0.1474, 0.0922], ["N", 0.9204, 0.3575, 0.8805], ["O", 0.4432, 0.9807, 0.0257], ["N", 0.9766, 0.4423, 0.5264], ["Si", 0.0566, 0.7577, 0.7969], ["B", 0.5487, 0.6672, 0.9794], ["Si", 0.934, 0.7914, 0.1739], ["N", 0.0208, 0.7534, 0.2888], ["N", 0.02, 0.2332, 0.5289], ["Si", 0.1707, 0.9663, 0.1749], ["B", 0.4152, 0.1135, 0.7023], ["Si", 0.69, 0.3428, 0.5004], ["O", 0.337, 0.3825, 0.8355], ["B", 0.9691, 0.5647, 0.5337], ["B", 0.6058, 0.6521, 0.1891], ["Si", 0.3301, 0.6837, 0.8797], ["N", 0.1213, 0.8581, 0.8863], ["O", 0.1238, 0.7323, 0.6804], ["N", 0.263, 0.2247, 0.3199], ["Si", 0.5823, 0.1672, 0.2353], ["O", 0.65, 0.9352, 0.131], ["N", 0.4837, 0.0861, 0.3124], ["O", 0.5609, 0.6927, 0.091], ["B", 0.4863, 0.754, 0.4416], ["B", 0.8724, 0.8827, 0.821], ["O", 0.2888, 0.43, 0.0332], ["O", 0.9677, 0.1277, 0.1483], ["O", 0.2265, 0.663, 0.9711], ["B", 0.8477, 0.4637, 0.5349], ["B", 0.8437, 0.4348, 0.8705], ["O", 0.4903, 0.777, 0.7009], ["B", 0.6874, 0.6154, 0.8275], ["B", 0.3437, 0.5521, 0.6773], ["N", 0.0229, 0.7772, 0.054], ["N", 0.7828, 0.9812, 0.572], ["O", 0.5832, 0.3111, 0.2557], ["O", 0.2171, 0.7951, 0.4097], ["O", 0.7511, 0.4005, 0.6218], ["O", 0.6227, 0.9503, 0.9191], ["O", 0.0226, 0.6549, 0.4846], ["Si", 0.8004, 0.6016, 0.2526], ["N", 0.9223, 0.1086, 0.3694], ["Si", 0.6825, 0.7694, 0.3872], ["N", 0.5976, 0.7321, 0.5012], ["Si", 0.0147, 0.2504, 0.8694], ["B", 0.2373, 0.7379, 0.6634], ["N", 0.2838, 0.0524, 0.1675], ["Si", 0.4159, 0.3886, 0.5], ["Si", 0.2741, 0.3194, 0.9445], ["O", 0.553, 0.3676, 0.5007], ["O", 0.0905, 0.9889, 0.2855], ["B", 0.8379, 0.4096, 0.3277], ["N", 0.5232, 0.3895, 0.047], ["O", 0.8592, 0.5786, 0.5758], ["B", 0.9035, 0.9653, 0.5451], ["B", 0.0114, 0.0863, 0.0485], ["O", 0.8411, 0.6891, 0.151], ["B", 0.1612, 0.5712, 0.1823], ["Si", 0.1659, 0.7549, 0.2915], ["B", 0.2438, 0.2847, 0.4177], ["O", 0.8357, 0.9813, 0.7729], ["N", 0.3301, 0.8279, 0.8473], ["N", 0.872, 0.9226, 0.2136], ["O", 0.0348, 0.6399, 0.8717], ["Si", 0.5684, 0.432, 0.1849], ["O", 0.3718, 0.4666, 0.398], ["O", 0.1536, 0.3631, 0.4419], ["Si", 0.5769, 0.0067, 0.0386], ["N", 0.6482, 0.6115, 0.7094], ["O", 0.2851, 0.0109, 0.4114], ["O", 0.5784, 0.2088, 0.8939], ["O", 0.2551, 0.0091, 0.9327], ["N", 0.9885, 0.0514, 0.5706], ["Si", 0.3896, 0.8693, 0.716], ["N", 0.6685, 0.5427, 0.2057], ["O", 0.9921, 0.138, 0.9483], ["N", 0.3002, 0.6409, 0.733], ["B", 0.0674, 0.8768, 0.9969], ["O", 0.5734, 0.0479, 0.5218], ["O", 0.2138, 0.8325, 0.1874], ["B", 0.9861, 0.1296, 0.4737], ["O", 0.9409, 0.8138, 0.7568], ["Si", 0.6779, 0.4698, 0.7208], ["N", 0.4045, 0.0062, 0.7089], ["N", 0.5719, 0.3817, 0.7552], ["Si", 0.6871, 0.8387, 0.8717], ["O", 0.0898, 0.559, 0.1008], ["N", 0.0761, 0.9796, 0.0622], ["N", 0.7171, 0.1114, 0.2591], ["O", 0.9346, 0.8667, 0.4853]]}, "structure_after_r2scan": {"lattice_angstrom": [[11.852, 0.187, -0.147], [0.187, 11.465, -0.089], [-0.147, -0.089, 11.86]], "sites_fractional": [["Si", 0.5892, 0.2288, 0.7646], ["N", 0.4475, 0.2251, 0.7069], ["O", 0.8143, 0.3043, 0.2833], ["Si", 0.1023, 0.6554, 0.9955], ["B", 0.0103, 0.1659, 0.6274], ["O", 0.4225, 0.6651, 0.4007], ["O", 0.3518, 0.2766, 0.499], ["N", 0.6646, 0.9081, 0.358], ["O", 0.8112, 0.8564, 0.9216], ["N", 0.6938, 0.849, 0.723], ["Si", 0.3767, 0.5694, 0.3108], ["N", 0.4451, 0.8698, 0.436], ["Si", 0.6923, 0.0984, 0.5712], ["B", 0.0663, 0.3505, 0.5035], ["B", 0.7735, 0.9331, 0.6842], ["N", 0.6838, 0.1557, 0.6981], ["Si", 0.9436, 0.7493, 0.4055], ["Si", 0.3299, 0.069, 0.0323], ["Si", 0.7262, 0.9595, 0.2396], ["N", 0.6349, 0.7118, 0.9027], ["Si", 0.6122, 0.7462, 0.649], ["Si", 0.7933, 0.1841, 0.3511], ["O", 0.0247, 0.1995, 0.7371], ["N", 0.4438, 0.6136, 0.9501], ["Si", 0.3234, 0.1037, 0.3049], ["Si", 0.3034, 0.8858, 0.4648], ["N", 0.7503, 0.5124, 0.8511], ["Si", 0.5062, 0.2454, 0.0062], ["Si", 0.4288, 0.3671, 0.7372], ["N", 0.2884, 0.8265, 0.6023], ["B", 0.2305, 0.9074, 0.8853], ["N", 0.2349, 0.6082, 0.2623], ["N", 0.449, 0.5286, 0.1926], ["N", 0.8104, 0.6987, 0.3621], ["N", 0.7911, 0.4318, 0.4451], ["Si", 0.5388, 0.9806, 0.4053], ["N", 0.3903, 0.4616, 0.6265], ["Si", 0.9578, 0.0367, 0.2481], ["O", 0.1484, 0.2987, 0.907], ["N", 0.3611, 0.2117, 0.99], ["N", 0.7333, 0.2069, 0.4791], ["Si", 0.4182, 0.4993, 0.0477], ["O", 0.5975, 0.7146, 0.2844], ["O", 0.8911, 0.4894, 0.2761], ["N", 0.5613, 0.1446, 0.0958], ["N", 0.9265, 0.3663, 0.8784], ["O", 0.436, 0.975, 0.0318], ["N", 0.9931, 0.4492, 0.5341], ["Si", 0.0584, 0.7465, 0.7982], ["B", 0.5511, 0.6734, 0.9802], ["Si", 0.9345, 0.7863, 0.1654], ["N", 0.0211, 0.7494, 0.2819], ["N", 0.0267, 0.2348, 0.5256], ["Si", 0.1658, 0.967, 0.1722], ["B", 0.4072, 0.1176, 0.6961], ["Si", 0.7006, 0.3466, 0.5148], ["O", 0.3354, 0.3878, 0.8322], ["B", 0.9813, 0.575, 0.5375], ["B", 0.6032, 0.6462, 0.1912], ["Si", 0.331, 0.688, 0.8796], ["N", 0.1161, 0.8581, 0.8827], ["O", 0.1173, 0.739, 0.6774], ["N", 0.2549, 0.2293, 0.3202], ["Si", 0.5739, 0.1646, 0.238], ["O", 0.6461, 0.9274, 0.1304], ["N", 0.4771, 0.0841, 0.3111], ["O", 0.5715, 0.6929, 0.0909], ["B", 0.4879, 0.7526, 0.4463], ["B", 0.871, 0.8673, 0.8258], ["O", 0.2949, 0.4388, 0.0302], ["O", 0.9562, 0.1285, 0.1417], ["O", 0.2373, 0.6716, 0.9785], ["B", 0.8708, 0.4745, 0.5304], ["B", 0.8445, 0.4418, 0.8735], ["O", 0.4884, 0.7833, 0.6964], ["B", 0.6839, 0.6217, 0.8295], ["B", 0.3408, 0.5542, 0.6747], ["N", 0.0221, 0.7718, 0.0464], ["N", 0.7828, 0.9759, 0.572], ["O", 0.5741, 0.3102, 0.2593], ["O", 0.2172, 0.7941, 0.4046], ["O", 0.7469, 0.3933, 0.6393], ["O", 0.6107, 0.9597, 0.9189], ["O", 0.0274, 0.6598, 0.4785], ["Si", 0.804, 0.5966, 0.2465], ["N", 0.9192, 0.1112, 0.3659], ["Si", 0.681, 0.7632, 0.3877], ["N", 0.6017, 0.7317, 0.5032], ["Si", 0.0204, 0.2555, 0.865], ["B", 0.2294, 0.7411, 0.6603], ["N", 0.276, 0.0548, 0.1654], ["Si", 0.4274, 0.3886, 0.4982], ["Si", 0.2764, 0.3261, 0.9406], ["O", 0.564, 0.3772, 0.504], ["O", 0.086, 0.9925, 0.2799], ["B", 0.835, 0.4064, 0.3352], ["N", 0.5239, 0.3894, 0.0488], ["O", 0.8708, 0.5883, 0.5779], ["B", 0.9012, 0.9666, 0.5417], ["B", 0.0076, 0.09, 0.0451], ["O", 0.8457, 0.6798, 0.1453], ["B", 0.1728, 0.5609, 0.1788], ["Si", 0.165, 0.7522, 0.2874], ["B", 0.2545, 0.2857, 0.4222], ["O", 0.8585, 0.9642, 0.7617], ["N", 0.3246, 0.8332, 0.8424], ["N", 0.8681, 0.9199, 0.2104], ["O", 0.063, 0.6223, 0.8679], ["Si", 0.5713, 0.43, 0.1852], ["O", 0.3799, 0.458, 0.3902], ["O", 0.1703, 0.366, 0.4624], ["Si", 0.5682, 0.0026, 0.0428], ["N", 0.6463, 0.614, 0.7115], ["O", 0.2805, 0.0124, 0.4065], ["O", 0.5756, 0.2042, 0.8971], ["O", 0.2461, 0.0141, 0.9338], ["N", 0.9833, 0.0541, 0.5669], ["Si", 0.3807, 0.8705, 0.712], ["N", 0.6737, 0.5362, 0.2041], ["O", 0.9984, 0.1463, 0.9467], ["N", 0.2953, 0.6425, 0.7341], ["B", 0.0643, 0.8745, 0.9925], ["O", 0.5718, 0.05, 0.5204], ["O", 0.2102, 0.8297, 0.1853], ["B", 0.9844, 0.1315, 0.4704], ["O", 0.9276, 0.7729, 0.781], ["Si", 0.6734, 0.4685, 0.7286], ["N", 0.3847, 0.0106, 0.6981], ["N", 0.5679, 0.3838, 0.7646], ["Si", 0.6804, 0.8478, 0.8715], ["O", 0.1006, 0.5529, 0.097], ["N", 0.0709, 0.9783, 0.0599], ["N", 0.7082, 0.1071, 0.264], ["O", 0.9342, 0.8702, 0.4757]]}, "run_times": ["r²SCAN and HSE06 on the channel's crystal in our DFT code (8 atoms): 44 s on 16 vCPUs (Intel Xeon).", "melt, quench and vibrations of the glass with PET-MAD, 6 runs (134 atoms): 2,565 to 3,136 s each on 4 vCPUs (AMD EPYC).", "r²SCAN relaxation of the glass in our DFT code, 6 runs (134 atoms): 119 to 272 s each on 16 vCPUs (AMD EPYC).", "levels of the glass in our DFT code, once with HSE06 and twice with dielectric-dependent PBE0, 6 runs (134 atoms): 158 to 208 s each on 16 vCPUs (AMD EPYC).", "melt and quench of the insulator on the channel with PET-MAD, 10 runs (264 atoms): 632 to 1,518 s each on 16 vCPUs (AMD EPYC, Intel Xeon).", "r²SCAN relaxation of the stack in our DFT code, 10 runs (264 atoms): 298 to 759 s each on 16 vCPUs (AMD EPYC, Intel Xeon)."]}